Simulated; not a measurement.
{"formula": "KYP4O12", "space_group": "P2_1", "property": "electric field gradients and quadrupole couplings", "method": {"name": "r²SCAN", "program": "dft", "known_error": "In our tests on 74 crystals, 83 quadrupole couplings of various elements lay typically 10% from the measured ones, and within 25% four times in five, though small ones can be far off."}, "notes": ["The gradients are for atoms at rest. Vzz is the tensor's principal value of largest size. A coupling is the size of eQVzz/h, for the isotope's tabulated quadrupole moment Q (Stone, IAEA, INDC(NDS)-0833, 2021). A site's number counts its element's sites in the structure's order.", "The remaining notes are on the crystal's structure and ground state.", "The gap in r²SCAN is typically 20 to 30% too narrow, by our tests."], "caution": "Some of these results are doubtful; see the notes after them.", "structure": {"cell": {"a": 7.238, "b": 8.316, "c": 7.862, "beta": 91.64}, "sites": [["K", "2a", 0.233, -0.0131, 0.2804], ["Y", "2a", 0.2628, 0.3018, 0.7572], ["P", "2a", 0.0635, 0.9264, 0.905], ["P", "2a", 0.115, 0.5541, 0.401], ["P", "2a", 0.4014, 0.719, 0.9029], ["P", "2a", 0.4973, 0.4526, 0.3802], ["O", "2a", 0.0252, 0.709, 0.3532], ["O", "2a", 0.0355, 0.4136, 0.2793], ["O", "2a", 0.0751, 0.3984, 0.9618], ["O", "2a", 0.1103, 0.4977, 0.58], ["O", "2a", 0.18, 0.0725, 0.9281], ["O", "2a", 0.1889, 0.7692, 0.8913], ["O", "2a", 0.3235, 0.5659, 0.3421], ["O", "2a", 0.3337, 0.0548, 0.6151], ["O", "2a", 0.4137, 0.5563, 0.8265], ["O", "2a", 0.4648, 0.352, 0.5334], ["O", "2a", 0.4752, 0.7479, 0.0791], ["O", "2a", 0.4899, 0.3438, 0.2137]], "relaxed_in": "r²SCAN", "starting_structure": "a measured one from the Crystallography Open Database"}, "values": {"sites": {"K": {"Vzz_1e21_V_per_m2": 2.49, "asymmetry": 0.75, "Vzz_axis": "at 79° to its shortest bond (to O)", "isotope": "39K", "quadrupole_coupling_size_MHz": 3.64, "highest_NQR_line_MHz": 1.98}, "Y": {"Vzz_1e21_V_per_m2": 2.13, "asymmetry": 0.89}, "P1": {"Vzz_1e21_V_per_m2": -6.78, "asymmetry": 0.48}, "P2": {"Vzz_1e21_V_per_m2": -7.65, "asymmetry": 0.58}, "P3": {"Vzz_1e21_V_per_m2": -8.01, "asymmetry": 0.71}, "P4": {"Vzz_1e21_V_per_m2": -7.03, "asymmetry": 0.43}, "O1": {"Vzz_1e21_V_per_m2": 8.41, "asymmetry": 0.2, "isotope": "17O", "quadrupole_coupling_size_MHz": 5.21, "highest_NQR_line_MHz": 1.55}, "O2": {"Vzz_1e21_V_per_m2": 13.1, "asymmetry": 0.49, "isotope": "17O", "quadrupole_coupling_size_MHz": 8.12, "highest_NQR_line_MHz": 2.33}, "O3": {"Vzz_1e21_V_per_m2": 9.06, "asymmetry": 0.25, "isotope": "17O", "quadrupole_coupling_size_MHz": 5.61, "highest_NQR_line_MHz": 1.66}, "O4": {"Vzz_1e21_V_per_m2": 8.63, "asymmetry": 0.19, "isotope": "17O", "quadrupole_coupling_size_MHz": 5.34, "highest_NQR_line_MHz": 1.59}, "O5": {"Vzz_1e21_V_per_m2": 8.59, "asymmetry": 0.41, "isotope": "17O", "quadrupole_coupling_size_MHz": 5.32, "highest_NQR_line_MHz": 1.55}, "O6": {"Vzz_1e21_V_per_m2": 14.1, "asymmetry": 0.26, "isotope": "17O", "quadrupole_coupling_size_MHz": 8.74, "highest_NQR_line_MHz": 2.59}, "O7": {"Vzz_1e21_V_per_m2": 13.4, "asymmetry": 0.37, "isotope": "17O", "quadrupole_coupling_size_MHz": 8.31, "highest_NQR_line_MHz": 2.43}, "O8": {"Vzz_1e21_V_per_m2": 8.53, "asymmetry": 0.26, "isotope": "17O", "quadrupole_coupling_size_MHz": 5.28, "highest_NQR_line_MHz": 1.56}, "O9": {"Vzz_1e21_V_per_m2": 8.96, "asymmetry": 0.21, "isotope": "17O", "quadrupole_coupling_size_MHz": 5.55, "highest_NQR_line_MHz": 1.65}, "O10": {"Vzz_1e21_V_per_m2": 8.54, "asymmetry": 0.16, "isotope": "17O", "quadrupole_coupling_size_MHz": 5.28, "highest_NQR_line_MHz": 1.58}, "O11": {"Vzz_1e21_V_per_m2": 9.13, "asymmetry": 0.23, "isotope": "17O", "quadrupole_coupling_size_MHz": 5.65, "highest_NQR_line_MHz": 1.68}, "O12": {"Vzz_1e21_V_per_m2": 14.6, "asymmetry": 0.29, "isotope": "17O", "quadrupole_coupling_size_MHz": 9.03, "highest_NQR_line_MHz": 2.67}}}, "ground_state": {"method": "r²SCAN", "program": "dft", "energy_above_hull_meV_per_atom": 0, "magnetic_order": "none"}, "notes_on_the_results": {"notes": ["Where the asymmetry is near 1, Vzz's sign and axis say little."]}, "run_times": {"this_property": ["r²SCAN single point with electric field gradients (36 atoms, 90 k-points): 22 s on 16 vCPUs (AMD EPYC)."]}}